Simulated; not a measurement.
{"formula": "LaSF", "space_group": "P4/nmm", "property": "Raman spectrum", "method": {"name": "harmonic modes at Γ, from force constants, Born charges and Raman tensors by perturbation theory in r²SCAN, with Placzek's formula for a powder's areas at 532 nm and 300 K, off resonance", "program": "The DFT code, with our own scripts for the modes, their symmetries and their areas", "known_error": "In our tests on 40 insulators, half of 110 measured Raman lines were met within 1.4%, and nine in ten within 7%; the line of largest area was the one that is measured strongest in 8 of 10 crystals (whose spectra we took from memory), and no efficiency was set against a measured one."}, "notes": ["Strongest means of largest area. Widths aren't calculated, and a narrow line may stand taller.", "Only a few kinds of bond are examined in naming a mode's motion, so it may also stretch others.", "The remaining notes are on the crystal's structure and ground state.", "The gap in r²SCAN is typically 20 to 30% too narrow, by our tests."], "caution": "Some of these results are doubtful; see the notes after them.", "values": {"lines_allowed_by_symmetry": 6, "strongest_line_cm-1": 163, "strongest_line_percent_of_area": 35, "strongest_line_efficiency_1e-9_per_cm_per_sr": 110, "total_efficiency_1e-9_per_cm_per_sr": 320, "lines": [{"frequency_cm-1": 90, "symmetry": "Eg", "area_percent_of_strongest": 4, "kinetic_energy_and_motion": "La 95%"}, {"frequency_cm-1": 163, "symmetry": "A1g", "area_percent_of_strongest": 100, "kinetic_energy_and_motion": "La 99%"}, {"frequency_cm-1": 217, "symmetry": "Eg", "area_percent_of_strongest": 79, "kinetic_energy_and_motion": "S 89%"}, {"frequency_cm-1": 247, "symmetry": "B1g", "area_percent_of_strongest": 62, "kinetic_energy_and_motion": "F 100%; stretches La–F"}, {"frequency_cm-1": 253, "symmetry": "A1g", "area_percent_of_strongest": 4, "kinetic_energy_and_motion": "S 99%"}, {"frequency_cm-1": 278, "symmetry": "Eg", "area_percent_of_strongest": 39, "kinetic_energy_and_motion": "F 93%; stretches La–F"}], "optical_modes_by_where_symmetry_allows_them": {"Raman": "2A1g + B1g + 3Eg", "infrared": "2A2u + 2Eu"}, "mean_electronic_permittivity": 5.2}, "structure": {"origin_choice": 2, "cell": {"a": 4.055, "c": 6.972}, "sites": [["La", "2c", 0.25, 0.25, 0.2299], ["S", "2c", 0.25, 0.25, 0.6517], ["F", "2a", 0.75, 0.25, 0]], "relaxed_in": "r²SCAN", "starting_structure": "a measured one from the Crystallography Open Database"}, "ground_state": {"method": "r²SCAN", "program": "dft", "energy_above_hull_meV_per_atom": 0, "magnetic_order": "none"}, "notes_on_the_results": {"notes": ["The line at 217 cm⁻¹ is 79% as strong as the strongest, so the calculation's error could make them change places.", "In the vibration at 163 cm⁻¹, with the largest move of an atom taken as 0.1 Å, the first-order changes of length include +0.06 Å for La–F (2.58 Å long) and −0.12 to −0.02 Å for La–S (2.94 to 2.98 Å long, and changing most at 2.94).", "With a least direct gap of only 1.87 eV in r²SCAN, the Raman strengths are rough, and in our test a gap of 1.2 eV gave ZnO the wrong strongest line. They grow fast as a gap narrows, so any error in the gap shows in them, and a laser of 2.33 eV that is near the real gap, or above it, gives other strengths, by resonance.", "A separate calculation of its harmonic spectrum, by frozen waves, found no imaginary mode at its own wavevectors.", "The remaining notes are on the crystal's structure and ground state.", "Learned potentials relaxed some other structures of this formula and put them higher, and DFT didn't calculate them, so one may still be lower."]}, "run_times": {"this_property": ["r²SCAN DFPT Γ-point phonons, permittivity and Born charges with their ground state (6 atoms, 128 k-points, further k-points of its own for the field's response): 39 s on 4 vCPUs (AMD EPYC).", "r²SCAN DFPT Raman tensors and χ⁽²⁾ with their ground state (6 atoms, 144 k-points, 320-point k-mesh for the density and further k-points of its own for the field's response): 22 s on 16 vCPUs (AMD EPYC).", "Together these used 8.5 vCPU-minutes."]}}